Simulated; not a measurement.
{"formula": "Tl2Hg3S4", "space_group": "C2/c", "property": "relaxed structure and ground state", "method": {"name": "r²SCAN", "program": "dft", "spin_orbit_shift_from": {"band gap": "r²SCAN+SOC", "formation energy": "r²SCAN+SOC"}, "in_general": "The crystal is relaxed with density functional theory in a plane-wave PAW code, using r²SCAN, a meta-GGA functional, with spin. DFT starts from a learned potential's guess (PET-MAD or PET-OMat) where that lies near the starting structure, and from the starting structure too where the guess goes far. A few collinear magnetic orders are tried wherever a moment survives, and the relaxation keeps the starting symmetry unless such an order lowers it. All this is at 0 K, for perfectly ordered crystals, without zero-point energy, spin–orbit coupling, a Hubbard U or long-range dispersion forces."}, "structure": {"cell": {"a": 11.787, "b": 6.736, "c": 13.343, "beta": 113.96}, "sites": [["Tl", "8f", 0.1822, 0.074, 0.0557], ["Hg", "4e", 0, 0.1178, 0.25], ["Hg", "8f", 0.0575, 0.3926, 0.6528], ["S", "8f", 0.0818, 0.3423, 0.4226], ["S", "8f", 0.176, 0.1191, 0.7509]], "relaxed_in": "r²SCAN", "starting_structure": "a measured one from the Crystallography Open Database", "before_relaxation": {"space_group": "C2/c", "cell": {"a": 11.493, "b": 6.695, "c": 12.937, "beta": 114.98}, "sites": [["Tl", "8f", 0.174, 0.0785, 0.0494], ["Hg", "4e", 0, 0.1252, 0.25], ["Hg", "8f", 0.0616, 0.3869, 0.6522], ["S", "8f", 0.0871, 0.3527, 0.4256], ["S", "8f", 0.1787, 0.1093, 0.7566]]}}, "values": {"volume_Å3_per_atom": 26.89, "density_g_per_cm3": 7.81, "formation_energy_eV_per_atom": -0.314, "cohesive_energy_eV_per_atom": 2.24, "band_gap_eV": 1.9, "least_direct_gap_eV": 2.14, "formation_energy_with_spin_orbit_eV_per_atom": -0.293, "band_gap_with_spin_orbit_eV": 1.88, "magnetic_order": "none"}, "measured": ["Measured at an unlisted temperature: a = 11.493 Å, b = 6.695 Å, c = 12.937 Å and β = 114.98° (Johnsen et al., Chemistry of Materials, 2011; COD 4000817). The relaxed volume is 7.3% larger. In the measured cell, the relaxed fractional coordinates put every atom within 0.10 Å of its measured place."], "notes_on_the_results": {"notes": ["Relaxed Tl₂Hg₃S₄: space group C2/c, 18 atoms in the primitive cell, 26.89 Å³ per atom, 7.81 g/cm³", "Neighbours: Tl has 4 S at 2.94 to 3.27 Å and 1 Tl at 3.51 Å [TlS₄, all to one side, with angles of 74 to 161°; 1 more S at 3.71 Å]. Hg1 has 4 S (2 at 2.59 and 2 at 2.61 Å) [HgS₄ tetrahedron, angles 105 to 112°]. Hg2 has 4 S (2 at 2.36, 1 at 3.22 and 1 at 3.25 Å, the nearest two 169° apart) [HgS₄, with angles of 84 to 169°]. S1 has 3 Hg (1 at 2.36, 1 at 2.59 and 1 at 3.22 Å, the nearest two 97° apart) and 2 Tl at 3.10 and 3.27 Å. S2 has 3 Hg (1 at 2.36, 1 at 2.61 and 1 at 3.25 Å, the nearest two 101° apart) and 2 Tl at 2.94 and 3.20 Å. The shortest Hg–Hg distance is 3.38 Å and Tl–Hg 3.73 Å.", "Formation energy: −0.314 eV per atom, from hcp Tl (space group P6_3/mmc), solid Hg (space group R-3m) and orthorhombic S₈ (space group Fddd).", "Magnetism: no moments survive from a start with parallel spins.", "Band gap (r²SCAN): 1.90 eV, indirect, from the zone-boundary point k = (0.5, 0.5, 0) to Γ. The least direct gap is 2.14 eV, at the zone-boundary point k = (0.5, 0.5, 0). Here k is in the reciprocal axes of the conventional cell.", "Band gap in r²SCAN, with spin–orbit coupling: 1.88 eV, against 1.90 eV without it. With it the least direct gap is 2.02 eV.", "In r²SCAN the coupling raises the formation energy by 0.021 eV per atom, to −0.293."]}, "run_times": {"this_calculation": ["r²SCAN single point, 2 runs (18 atoms): 5 s (15 k-points) and 15 s (24 k-points, spin-polarised) on 4 vCPUs (AMD EPYC).", "r²SCAN relaxation, 2 runs (18 atoms): 9 s (24 k-points, 7 steps) and 10 s (100 k-points, 2 steps) on 16 vCPUs (AMD EPYC).", "r²SCAN single point with band energies, 2 runs (18 atoms, 24 k-points): 10 s (bands at 26 k-points) and 12 s (bands at 54 k-points) on 16 vCPUs.", "r²SCAN+SOC single point with band energies (18 atoms, 15 k-points, bands at 11 k-points): 15 s on 16 vCPUs (AMD EPYC).", "Together these used 16 vCPU-minutes."]}}